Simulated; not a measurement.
{"formula": "BaNbO3", "space_group": "Pm-3m", "property": "electric field gradients and quadrupole couplings", "method": {"name": "r²SCAN", "program": "dft", "known_error": "In our tests on 74 crystals, 83 quadrupole couplings of various elements lay typically 10% from the measured ones, and within 25% four times in five, though small ones can be far off."}, "notes": ["The gradients are for atoms at rest. Vzz is the tensor's principal value of largest size. A coupling is the size of eQVzz/h, for the isotope's tabulated quadrupole moment Q (Stone, IAEA, INDC(NDS)-0833, 2021)."], "structure": {"cell": {"a": 4.1}, "sites": [["Ba", "1a", 0, 0, 0], ["Nb", "1b", 0.5, 0.5, 0.5], ["O", "3c", 0, 0.5, 0.5]], "relaxed_in": "r²SCAN", "starting_structure": "a calculated one from the Materials Project"}, "values": {"sites": {"Ba": {"Vzz_1e21_V_per_m2": 0.0}, "Nb": {"Vzz_1e21_V_per_m2": 0.0}, "O": {"Vzz_1e21_V_per_m2": 0.81, "asymmetry": 0.0, "Vzz_axis": "along ⟨100⟩ (towards a neighbouring Nb)", "isotope": "17O", "quadrupole_coupling_size_MHz": 0.502, "highest_NQR_line_MHz": 0.151}}}, "ground_state": {"method": "r²SCAN", "program": "dft", "energy_above_hull_meV_per_atom": 0, "magnetic_order": "none"}, "notes_on_the_results": {"notes": ["By Löwdin's projections, O's p orbital along the axis of Vzz holds 1.63 electrons, and the two across it 1.66 each on average. These counts move charge from anions to cations, so they compare only between sites with like neighbours, and to about 0.03 electron. So small an imbalance says little about the gradient."]}, "run_times": {"this_property": ["r²SCAN single point with electric field gradients, 2 runs (5 atoms): 5 s (5,488 k-points) and 7 s (2,916 k-points) on 4 vCPUs (AMD EPYC).", "r²SCAN single point (5 atoms, 1,372 k-points): 4 s on 4 vCPUs (AMD EPYC).", "Together these used 64 vCPU-seconds."]}}